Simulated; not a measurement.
{"formula": "Cs2Al2O(PO4)2", "space_group": "P-1", "property": "Seebeck coefficient against doping and temperature", "of": {"carriers": "holes"}, "method": {"name": "Boltzmann equation at a constant relaxation time, on HSE06's bands with spin–orbit coupling, as our own script fitted them to its levels and r²SCAN's", "program": "The DFT code and BoltzTraP2 26.3.1", "known_error": "In our only tests with gaps over 1 eV in r²SCAN, on three oxides and TiCoSb, whose gaps reach 2.2 eV, it fell short of all 14 measured coefficients, typically by a third."}, "notes": ["BoltzTraP2 interpolated the bands from 228 k-points that symmetry leaves distinct, and misses further points near the edges by about 1 meV.", "Each mass is that of one parabolic band with as many holes and the same conductivity or Seebeck coefficient.", "The values without an axis are for grains of all orientations side by side. In so low a symmetry the axes are the conductivity's principal ones, which are found anew at each doping and temperature.", "While one sign of carrier conducts, the coefficient depends on how the relaxation time changes with energy, and not on its length. The second set of values has scattering in proportion to the density of states, which in doped crystals missed measurements by more, nearly always falling short, and sometimes had the wrong sign.", "Doping only moves the Fermi level in the static crystal's bands, which is crude at 10²¹ per cm³. Phonon drag and polarons are left out, and whether the crystal can be so doped or so heated isn't calculated.", "The remaining notes are on the crystal's structure and ground state.", "The gap in r²SCAN is typically 20 to 30% too narrow, by our tests."], "caution": "Some of these results are doubtful; see the notes after them.", "structure": {"cell": {"a": 4.928, "b": 7.148, "c": 8.073, "alpha": 96.43, "beta": 106.9, "gamma": 108.73}, "sites": [["Cs", "2i", 0.2278, 0.7983, 0.6504], ["Al", "2i", 0.1525, 0.2362, 0.969], ["P", "2i", 0.384, 0.6488, 0.2256], ["O", "1a", 0, 0, 0], ["O", "2i", 0.0893, 0.696, 0.2002], ["O", "2i", 0.2804, 0.4143, 0.1724], ["O", "2i", 0.4001, 0.2643, 0.5876], ["O", "2i", 0.4805, 0.2605, 0.9125]], "relaxed_in": "r²SCAN", "starting_structure": "a calculated one from the Materials Project"}, "values": {"net_doping_per_cm3": [1e+18, 1e+19, 1e+20, 1e+21], "seebeck_coefficient_microvolt_per_K": {"300 K": [750, 552, 354, 163], "600 K": [814, 615, 417, 219], "900 K": [845, 647, 449, 250]}, "seebeck_coefficient_with_scattering_by_density_of_states_microvolt_per_K": {"300 K": [701, 502, 305, 118], "600 K": [784, 586, 388, 193], "900 K": [830, 632, 433, 237]}, "seebeck_coefficient_by_axis_microvolt_per_K": {"best conducting": {"300 K": [739, 541, 343, 149], "600 K": [796, 597, 399, 200], "900 K": [825, 626, 428, 228]}, "second": {"300 K": [778, 579, 382, 191], "600 K": [832, 634, 436, 237], "900 K": [856, 658, 459, 260]}, "third": {"300 K": [742, 544, 346, 163], "600 K": [852, 654, 456, 265], "900 K": [901, 702, 504, 308]}}, "conductivity_over_relaxation_time_1e18_per_ohm_m_s": {"300 K": [0.0024, 0.024, 0.24, 2.1], "600 K": [0.0014, 0.014, 0.14, 1.3], "900 K": [0.001, 0.01, 0.1, 0.95]}, "conductivity_over_relaxation_time_by_axis_1e18_per_ohm_m_s": {"best conducting": {"300 K": [0.0046, 0.046, 0.46, 3.8], "600 K": [0.0024, 0.024, 0.24, 2.1], "900 K": [0.0016, 0.016, 0.16, 1.4]}, "second": {"300 K": [0.002, 0.02, 0.2, 1.9], "600 K": [0.0015, 0.015, 0.14, 1.4], "900 K": [0.0011, 0.011, 0.11, 1.1]}, "third": {"300 K": [0.00063, 0.0063, 0.061, 0.5], "600 K": [0.00041, 0.0041, 0.041, 0.39], "900 K": [0.00037, 0.0037, 0.037, 0.36]}}, "fermi_level_below_the_valence_band_top_eV": {"300 K": [-0.17, -0.11, -0.05, 0.01], "600 K": [-0.4, -0.28, -0.17, -0.04], "900 K": [-0.65, -0.47, -0.29, -0.11]}, "conductivity_mass_in_electron_masses": {"300 K": [12, 12, 12, 14], "600 K": [20, 20, 20, 22], "900 K": [28, 28, 28, 30]}, "seebeck_mass_in_electron_masses": {"300 K": [7.3, 7.3, 7.3, 6.9], "600 K": [6.0, 6.0, 5.9, 5.7], "900 K": [5.1, 5.1, 5.1, 4.9]}, "highest_power_factor_over_relaxation_time_1e10_W_per_m_K2_s": {"300 K": 5.6, "600 K": 6.3, "900 K": 5.9}, "doping_at_that_power_factor_per_cm3": {"300 K": 8e+20, "600 K": 1e+21, "900 K": 1e+21}, "seebeck_coefficient_at_that_power_factor_microvolt_per_K": {"300 K": 181, "600 K": 219, "900 K": 250}, "gap_of_these_bands_eV": 6.8}, "ground_state": {"method": "r²SCAN", "program": "dft", "energy_above_hull_meV_per_atom": 0, "magnetic_order": "none"}, "notes_on_the_results": {"notes": ["The holes are so heavy that they may hop rather than move in bands, which the calculation assumes.", "The bands are r²SCAN's, corrected by a fit to HSE06's own levels at 49 k-points. Near the edges the fit misses a point that is left out of it by about 1 meV, on average.", "The bands have a gap of 6.80 eV, against a gap of 5.76 eV in r²SCAN with spin–orbit coupling.", "Within 0.3 eV of their top, the valence bands have maxima at the zone-boundary point k = (0.5, −0.5, 0) (one valley), at the zone-boundary point k = (0.5, 0, 0) (one valley, 0.08 eV lower) and at the zone-boundary point k = (0.5, −0.5, 0) (one valley, 0.23 eV lower). Here k is in the reciprocal axes of the conventional cell. Valleys with a barrier of under 15 meV between them count as one.", "The highest power factor is sought among the dopings of 10¹⁷ to 10²¹ per cm³ that give the coefficient the carriers' own sign, and leave the Fermi level within 0.5 eV of the gap. At 600 and 900 K it is still rising at one of those limits."]}, "run_times": {"this_property": ["r²SCAN+SOC single point with band energies, 4 runs (15 atoms, 48 k-points): from 16 s (bands at 10 k-points) to 40 s (bands at 111 k-points) on 16 vCPUs (AMD EPYC), summing to 2.0 min.", "Gaussian-process model of a hybrid's correction to the bands, 3 runs: 1 to 2 s each on 4 vCPUs (AMD EPYC), summing to 5 s.", "HSE06+SOC single point with band energies, 2 runs (15 atoms, 18 k-points, light settings): 77 s (bands at 17 k-points) and 1.7 min (bands at 22 k-points) on 16 vCPUs (AMD EPYC).", "BoltzTraP2, band interpolation and Boltzmann transport (15 atoms, 8 bands, 228 irreducible k-points): 5 s on 4 vCPUs (AMD EPYC).", "BoltzTraP2, band interpolation and search for valleys (15 atoms, 8 bands, 228 irreducible k-points): 3 s on 4 vCPUs (AMD EPYC).", "Together these used 80 vCPU-minutes."]}}